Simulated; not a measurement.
{"formula": "NH4Cl", "space_group": "P-43m", "property": "the elastic constants, and the bulk, shear and Young's moduli", "method": {"name": "small strains, starting from the crystal as relaxed in rVV10", "program": "VASP 6.6.1", "run_in": "rVV10", "as_run": ["VASP strained the relaxed crystal, in rVV10."], "in_general": "The cell is strained slightly along each independent direction, its atoms are relaxed, and the elastic constants are read from the stresses, in the ground state's own method and magnetic order. The moduli are Hill's means for a dense polycrystal at 0 K. They say how a perfect crystal gives at first, and nothing of when it yields or breaks. Our DFT code, VASP or ABINIT gives the forces and stresses, and our own scripts fit the constants to them. Outside our DFT code they also relax the atoms, and they correct VASP's stress for its cutoff.", "caveats": ["The moduli of chains, molecules or separate atoms can depend strongly on how dispersion forces are treated. In our tests on seven such crystals, rVV10 multiplied r²SCAN's bulk modulus by 1.0 to 2.1, most in a noble gas and least in those with hydrogen bonds.", "At room temperature it is cubic, with its NH₄ ions in two orientations at random. This is the cubic form that it takes when cold, in which they all have the same."]}, "notes": ["VASP strained the relaxed crystal, in rVV10.", "The moduli of chains, molecules or separate atoms can depend strongly on how dispersion forces are treated. In our tests on seven such crystals, rVV10 multiplied r²SCAN's bulk modulus by 1.0 to 2.1, most in a noble gas and least in those with hydrogen bonds."], "structure": {"cell": {"a": 3.821}, "sites": [["N", "1a", 0, 0, 0], ["H", "4e", 0.1574, 0.1574, 0.1574], ["Cl", "1b", 0.5, 0.5, 0.5]], "relaxed_in": "rVV10", "starting_structure": "a calculated one from the Materials Project"}, "values": {"bulk_modulus_in_GPa": 29, "shear_modulus_in_GPa": 15, "Young's_modulus_in_GPa": 38}, "notes_on_the_results": {"notes": ["Elastic constants in GPa (atoms relaxed under strains of about 1%): C₁₁ = 49.4, C₁₂ = 18.7, C₄₄ = 14.8.", "A polycrystal, by Hill's mean: bulk modulus 29.0 GPa, shear modulus 15.0 GPa, Young's modulus 38.5 GPa, Poisson's ratio 0.28."]}, "run_times": {"this_calculation": ["The learned potential PET-OMat, finite-difference Hessian to precondition DFT's relaxation, 2 runs (6 atoms): 7 s each on 4 vCPUs (Intel Xeon).", "VASP, rVV10 relaxation in a fixed cell for the elastic constants, 2 runs (6 atoms, 500 k-points, 3 steps): 45 to 47 s each on 16 vCPUs (AMD EPYC).", "Together these used 25 vCPU-minutes."]}}